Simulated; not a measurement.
{"material": "bilayer ScOBr", "family": "bilayers of layered halides, oxides and other crystals", "design": {"layer": "ScOBr"}, "joint": "bilayer ScOBr", "method": "Two layers in vacuum, at 0 K, with their atoms and lattice relaxed in r²SCAN+rVV10 (PAW, 500 eV, and 700 eV for the lattice). They are also pressed up to 1.2 Å closer and relaxed again, and the lower minimum is kept. Stiffnesses are those between the layers' centres of mass, with each plane of atoms free to move as a whole, and that for shear is the mean of two directions. The parted layers keep the joint's lattice. Where a crystal has two unlike gaps that alternate, only one is calculated. Band gaps are found on a k-mesh, where any spin–orbit shift is r²SCAN's, and any shift to HSE06 is interpolated from a mesh that may be coarser. Energies and forces have no spin–orbit coupling or dipole correction. No other stacking, magnetic order or charge-density wave is sought.", "check_against_measurements": {"summary": "The gap was compared with those of 43 bulk crystals (Crystallography Open Database), 36 of them with halogens outermost. On the 40 that gave a value it was 0.02 Å too wide on average, and 0.11 Å off in a change between two of them, against 1.0 Å for predicting none. Only three had gaps under 2 Å, which came out about 0.16 Å too narrow, and without them the error is 0.09 Å against 0.46. All but one had at most 8 atoms in a layer's cell, as only half of the list does. The comparison leaves out hydroxides, which are unchecked, and five layers with pnictogens outermost that had been compared earlier, one of which was 1.1 Å wider than its bulk crystal. The stiffnesses were compared with 13 crystals' each, nearly all from a bulk crystal's elastic constants or vibrations, which needn't be a bilayer's. A change in the shear stiffness was off by a factor of 2.3, against 2.7 for predicting none, and one in the normal stiffness by a factor of 2.6, which is no better than predicting none. Without that same pnictogen the factors are 1.5 and 1.9. The work of separation is unchecked.", "properties": {"gap between the layers": {"bar": "met", "least_change_taken_as_resolved": "0.35 Å"}}, "failed": {"normal stiffness": "an error in a change of 0.96 in the logarithm, against a bar of 0.25 and 0.88 for predicting no change"}}, "start": "The layers began as they lie in a measured crystal, of space group 59 (the Crystallography Open Database's entry 2206575; Jongen and Meyer, Acta Crystallographica E, 2005). Their gap began at 2.92 Å. Once relaxed, they were pressed 1.2 Å closer and relaxed again, which led to the same energy, within 0.002 J/m².", "spins": "The calculation has no spin polarisation, since parallel spins didn't lower the energy of one layer, as it began, by over 5 meV a cell.", "k_mesh": [15, 14], "values": {"normal_stiffness_GPa_per_nm": 38.7, "breathing_mode_per_cm": 25.5, "breathing_mode_share_of_rigid_motion": 1.0, "shear_stiffness_GPa_per_nm": 14.8, "shear_modes_per_cm": [14.3, 16.8], "gap_between_outermost_nuclei_angstrom": 2.874, "nearest_atoms": "Br–Br", "nearest_distance_angstrom": 3.91, "work_of_separation_J_per_m2": 0.216, "rigid_pull_angstrom_and_J_per_m2": [[-0.3585, 0.037], [-0.1785, 0.0078], [0.0015, 0.0], [0.1815, 0.0057], [0.3615, 0.0192], [0.5415, 0.0365], [0.7215, 0.0549], [0.9015, 0.073], [1.0815, 0.0898]], "one_layer_as_it_lies_in_the_joint": {"method": "HSE06 plus r²SCAN's spin–orbit shift", "band_gap_eV": 4.8}, "bilayer": {"method": "HSE06 plus r²SCAN's spin–orbit shift", "band_gap_eV": 4.8}}, "structure_before_relaxing": {"lattice_angstrom": [[3.551, 0.0, 0.0], [0.0, 3.954, 0.0], [0.0, 0.0, 29.16]], "symbols": ["Sc", "Sc", "O", "Br", "O", "Br", "Sc", "Sc", "O", "Br", "O", "Br"], "positions_angstrom": [[0.0, 0.0, 11.157], [1.776, 1.977, 9.303], [0.0, 1.977, 10.509], [1.776, 0.0, 13.122], [1.776, 0.0, 9.951], [0.0, 1.977, 7.338], [0.0, 0.0, 19.857], [1.776, 1.977, 18.003], [0.0, 1.977, 19.209], [1.776, 0.0, 21.822], [1.776, 0.0, 18.651], [0.0, 1.977, 16.038]], "layer": [0, 0, 0, 0, 0, 0, 1, 1, 1, 1, 1, 1]}, "structure": {"lattice_angstrom": [[3.5461, 0.0, 0.0], [0.0, 3.9359, 0.0], [0.0, 0.0, 29.16]], "symbols": ["Sc", "Sc", "O", "Br", "O", "Br", "Sc", "Sc", "O", "Br", "O", "Br"], "positions_angstrom": [[0.0, 0.0, 11.168], [1.773, 1.968, 9.322], [0.0, 1.968, 10.52], [1.773, 0.0, 13.142], [1.773, 0.0, 9.97], [0.0, 1.968, 7.347], [0.0, 0.0, 19.837], [1.773, 1.968, 17.991], [0.0, 1.968, 19.189], [1.773, 0.0, 21.812], [1.773, 0.0, 18.638], [0.0, 1.968, 16.016]], "layer": [0, 0, 0, 0, 0, 0, 1, 1, 1, 1, 1, 1]}, "run_times": ["r²SCAN+rVV10 single points (6 atoms): 7 s on 4 vCPUs (AMD EPYC).", "r²SCAN+rVV10 single points (6 atoms): 9 s on 16 vCPUs (AMD EPYC).", "r²SCAN+rVV10 relaxation of the lattice in the DFT code, 2 runs (12 atoms): 81 to 158 s each on 16 vCPUs (Intel Xeon).", "r²SCAN+rVV10 relaxation (12 atoms): 14 s on 16 vCPUs (AMD EPYC).", "r²SCAN+rVV10 relaxation, 2 runs (6 atoms): 12 s each on 4 vCPUs (AMD EPYC).", "r²SCAN+rVV10 single points, 7 runs (12 atoms): 39 to 251 s each on 16 vCPUs (AMD EPYC, Intel Xeon).", "r²SCAN+rVV10 band edges, 4 runs (6 to 12 atoms): 3 to 13 s each on 16 vCPUs (AMD EPYC).", "r²SCAN spin–orbit band edges, 2 runs (6 to 12 atoms): 29 to 59 s each on 16 vCPUs (AMD EPYC).", "HSE06 band edges, 2 runs (6 to 12 atoms): 27 to 89 s each on 16 vCPUs (AMD EPYC)."]}